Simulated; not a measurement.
{"formula": "Ag2Mo3O10", "space_group": "C2/m", "property": "band gap under pressure", "method": {"name": "r²SCAN, from cells of slightly less and more volume with the shape and atoms relaxed, at 0 K", "program": "dft", "known_error": "In our tests of r²SCAN on nine mostly stiff crystals without moments, the gap's dE/d ln V was on average 1.0 eV from the measured one and its dE/dP 7 meV per GPa, though a soft crystal's error per GPa can be many times that."}, "notes": ["The remaining notes are on the crystal's structure and ground state.", "r²SCAN puts Cu's and Ag's filled d levels too high, so such a compound's gap is typically 0.8 to 1.5 eV too narrow, and can close."], "caution": "Some of these results are doubtful; see the notes after them.", "structure": {"cell": {"a": 17.953, "b": 5.85, "c": 9.602, "beta": 113.36}, "sites": [["Ag", "4i", 0.0315, 0, 0.3694], ["Ag", "4i", 0.2445, 0, 0.534], ["Mo", "4g", 0, 0.2534, 0], ["Mo", "4i", 0.3131, 0, 0.984], ["Mo", "4i", 0.4004, 0, 0.4329], ["O", "4e", 0.25, 0.25, 0], ["O", "4h", 0, 0.3015, 0.5], ["O", "4i", 0.0353, 0, 0.1429], ["O", "4i", 0.2807, 0, 0.7923], ["O", "4i", 0.3595, 0, 0.2334], ["O", "4i", 0.4636, 0, 0.8561], ["O", "8j", 0.0996, 0.2793, 0.982], ["O", "8j", 0.1439, 0.271, 0.5041]], "relaxed_in": "r²SCAN", "starting_structure": "a calculated one from the Alexandria database"}, "values": {"gap_slope_with_pressure_meV_per_GPa": -34.5, "gap_slope_with_log_volume_eV": 1.83, "least_direct_gap_slope_with_log_volume_eV": 1.61, "hydrostatic_bulk_modulus_GPa": 53.1}, "ground_state": {"method": "r²SCAN", "program": "dft", "energy_above_hull_meV_per_atom": 128, "band_gap_eV": 0.13, "magnetic_order": "none"}, "notes_on_the_results": {"notes": ["With 1% less and more volume (steps of 0.01 in ln V), and the shape and atoms relaxed, the pressure changes by +0.52 and −0.54 GPa, which is a bulk modulus of 53.1 GPa. Each 1% of volume changes a by 0.13%, b by 0.11% and c by 0.57%, and the angles too.", "The r²SCAN gap changes by −19 meV when squeezed and by +18 meV when stretched, so dE/d ln V is 1.83 eV and dE/dP is −34.5 meV per GPa.", "The least direct gap changes by −16 meV when squeezed and by +16 meV when stretched, so its dE/d ln V is 1.61 eV and its dE/dP is −30.3 meV per GPa.", "A small strain leads to a lower energy, so the structure may be unstable, and these results are for it with its symmetry kept."]}, "run_times": {"this_property": ["r²SCAN relaxation in a fixed cell, 7 runs (30 atoms, 108 k-points): from 43 s (4 steps) to 2.7 min (7 steps) on 16 vCPUs (Intel Xeon), summing to 11 min.", "r²SCAN single point with band energies, 3 runs (30 atoms, 60 k-points, bands at 111 k-points): 31 to 41 s each on 16 vCPUs (Intel Xeon), summing to 1.8 min.", "Together these used 3.3 vCPU-hours."]}}